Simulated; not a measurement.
{"formula": "NbMnB4", "space_group": "P6/mmm", "property": "magnetic ground state among collinear orders", "method": {"name": "r²SCAN", "program": "dft", "known_error": "On metals of V to Ni other than oxides and halides in our tests, it told rightly whether a magnet has a net moment or is an antiferromagnet in 82 of 96, made strong magnets' net moments 14% too large on average, and gave moments to 13 of 22 that have no magnetic order. Its competing phases and elements may have used any of our builds. Put on one zero, their energies agreed within 0.13 meV per atom in nine of ten, but about one magnetic run in fifty ended in another state."}, "notes": ["The moments are spins alone, and a site's is that within a sphere whose radius is about 0.4 of its atom's shortest bond.", "Moments that are too large can reverse the polarisation's sign, as they do in iron.", "In our tests r²SCAN made most magnetic metals' net moments too large, a few by over half. A weak moment can be several times too large, and even a large one may not be real."], "caution": "Some of these results are doubtful; see the notes after them.", "structure": {"cell": {"a": 3.038, "c": 6.442}, "sites": [["Nb", "1a", 0, 0, 0], ["Mn", "1b", 0, 0, 0.5], ["B", "4h", "1/3", "2/3", 0.2634]], "relaxed_in": "r²SCAN", "starting_structure": "a calculated one from the Open Quantum Materials Database"}, "values": {"magnetic_order": "ferromagnetic", "kind_of_order_is_decided_in_this_method": true, "net_moment_μB_per_formula_unit": 2.8, "magnetisation_T": 0.63, "site_moments_μB": {"Nb": -0.06, "Mn": 2.86}, "spin_polarisation_at_fermi_level_percent": -3, "list_of_orders": [{"order": "parallel spins", "energy_meV_per_magnetic_atom": 0}, {"order": "spins opposed in none of the Mn–Mn pairs at 3.04 Å, none at 5.26 Å and all at 6.44 Å", "energy_meV_per_magnetic_atom": 9.6}, {"order": "spins opposed in 1/3 of the Mn–Mn pairs at 3.04 Å, 2/3 at 5.26 Å and all at 6.44 Å", "energy_meV_per_magnetic_atom": 96}, {"order": "spins opposed in 2/3 of the Mn–Mn pairs at 3.04 Å, 2/3 at 5.26 Å and all at 6.44 Å", "energy_meV_per_magnetic_atom": 231}]}, "ground_state": {"method": "r²SCAN", "program": "dft", "energy_above_hull_meV_per_atom": 32}, "notes_on_the_results": {"notes": ["By their coarse meshes of k-points, the list's energies can be several meV off.", "The polarisation is averaged over about 0.1 eV, and is negative since it favours the minority spin.", "This is the lowest state found from seven collinear starts. The list's distances and energies, per Mn, are from rougher runs with fewer k-points, on the structure relaxed from parallel spins. With the two compared states relaxed and with the full k-points, the best other state lies 9.0 meV per Mn higher. The list leaves out further states, from +274 up."]}}